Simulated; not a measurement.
{"material": "amorphous Si₆₈N₂₅H₇ at 2.479 g/cm³", "family": "covalent amorphous films", "design": {"base": "Si", "second": "N", "second_percent": 25, "third": "H", "third_percent": 7, "fourth": null, "fourth_percent": 0, "packing": 98}, "nominal_atomic_percent": {"H": 7.0, "N": 25.0, "Si": 68.0}, "method": "One cell of this glass, which learned potentials quenched from the melt and DFT then relaxed. One cell's values scatter about the glass's. Springs hindered gas molecules from forming while it was hot, and where there is Si they also hinder any O from bonding to C or H. The density is an input. So fast a quench leaves far more dangling bonds than a real film has, and the composition may really crystallise or unmix. VASP then calculated the cells in r²SCAN+rVV10 at one k-point, without spin. A cell counts as relaxed if no force is over 0.15 eV/Å. A learned potential proposes how the ions follow a strain or a field, and directions in which it slides are pinned. That can leave one cell's modulus a fifth too high. The moduli are Voigt's averages, an upper bound. Neighbours are counted within 0.4 Å of the sum of their covalent radii but not across four-membered rings, and their means are over the atoms other than hydrogen. The mean bond length averages each kind of bond's median, and leaves out bonds to hydrogen. The formation energy is from the elements' crystals and molecules, whose runs had their own cutoff and k-meshes, with no correction. The electrons' responses are plain r²SCAN's. The spectrum is of independent electrons on a finer mesh, with the empty bands raised by HSE06's shift. The index is at 633 nm, from ε∞ in a finite field, with that spectrum's dispersion. A defect's absorption can pull a cell's index below √ε∞.", "check_against_measurements": {"summary": "Against measurements on deposited films, at their measured densities, this method's mean error, and its root-mean-square error in a change, were: Young's modulus 15% high and 31% (9 cases, and 4 with no value); index 31% high and 76% (10 cases, and 7 with no value); dielectric constant κ 4% low and 23% (13 cases, and 1 with no value). Over amorphous materials of all sorts, they were 1% high and 2% for 50 bond lengths, and 1% high and 13% for 53 coordination numbers. The index did no better than predicting no change. No formation energy or thermal conductivity was compared.", "properties": {"Young's modulus": {"bar": "missed, with an error in a change of 31%, against a bar of 22% and 143% for predicting no change", "least_change_taken_as_resolved": "37%"}, "dielectric constant κ": {"bar": "missed, with an error in a change of 23%, against a bar of 15% and 40% for predicting no change", "least_change_taken_as_resolved": "27%"}, "mean bond length": {"bar": "missed, with an error in a change of 2.7% among films, against a bar of 2% and 22% for predicting no change", "least_change_taken_as_resolved": "4%"}, "mean coordination number": {"bar": "missed, with an error in a change of 13% (15% among films), against a bar of 10% and 69% for predicting no change", "least_change_taken_as_resolved": "17%"}}, "failed": {"refractive index": "an error in a change of 76%, against a bar of 3.5% and 18% for predicting no change"}}, "atoms_in_the_cell": {"H": 7, "N": 27, "Si": 72}, "density_g_per_cm3": 2.479, "youngs_modulus_gpa": 134.189, "mean_coordination": 3.687, "mean_bond_length_angstrom": 2.098, "formation_energy_ev_per_atom": -0.28, "pressure_gpa": -1.92, "bulk_modulus_gpa": 87.1, "shear_modulus_gpa": 53.968, "failures": [], "structure_from_the_learned_potential": {"cubic_cell_side_angstrom": 11.727, "positions_angstrom": {"H": [[11.352, 3.725, 4.704], [8.994, 10.911, 9.523], [1.385, 2.573, 3.582], [4.542, 3.171, 11.105], [0.8, 9.119, 9.229], [10.769, 11.343, 7.91], [2.276, 2.657, 1.446]], "N": [[1.896, 4.862, 4.777], [3.004, 7.301, 5.71], [0.002, 5.162, 10.037], [1.828, 6.556, 8.126], [1.013, 11.65, 10.056], [8.275, 9.96, 3.716], [4.987, 2.68, 5.443], [0.6, 8.599, 6.339], [2.351, 9.835, 4.516], [9.489, 8.368, 5.751], [4.233, 5.796, 9.585], [10.179, 7.182, 0.058], [3.722, 4.752, 6.96], [2.175, 3.924, 8.99], [2.388, 2.329, 6.516], [0.965, 11.561, 6.173], [10.23, 1.41, 10.293], [4.588, 5.247, 4.395], [2.431, 4.881, 11.68], [0.671, 8.285, 1.556], [9.996, 7.809, 2.983], [11.162, 6.265, 5.076], [0.349, 4.457, 7.128], [11.147, 10.057, 4.233], [0.337, 1.837, 8.254], [0.965, 2.505, 11.016], [10.81, 6.875, 7.842]], "Si": [[11.446, 0.655, 7.101], [1.386, 4.111, 10.518], [4.571, 3.544, 3.951], [8.113, 8.346, 6.941], [0.788, 9.995, 5.324], [3.16, 9.768, 8.26], [4.139, 0.032, 11.681], [6.041, 6.16, 4.749], [9.029, 7.851, 10.646], [6.033, 10.745, 10.548], [5.22, 2.117, 0.186], [9.737, 10.027, 10.449], [11.072, 4.827, 1.75], [9.198, 6.947, 8.498], [10.672, 8.205, 1.421], [1.515, 9.476, 0.577], [1.305, 3.112, 7.668], [5.282, 11.445, 3.358], [3.287, 5.595, 5.489], [8.193, 4.405, 10.407], [2.072, 7.942, 7.075], [6.665, 2.208, 5.621], [6.033, 2.926, 2.235], [6.663, 9.88, 4.43], [3.916, 5.766, 11.309], [5.473, 7.016, 9.189], [9.101, 2.243, 9.217], [1.672, 11.508, 1.814], [2.752, 11.628, 9.684], [7.46, 2.149, 11.104], [9.739, 1.248, 3.555], [1.078, 1.912, 0.957], [6.712, 10.301, 6.678], [3.108, 8.264, 4.213], [6.503, 6.59, 7.059], [10.943, 7.539, 6.251], [2.055, 7.381, 2.174], [4.583, 9.009, 9.875], [6.712, 0.875, 9.209], [0.267, 5.748, 8.363], [3.058, 5.321, 8.429], [2.962, 11.384, 3.81], [4.45, 11.24, 7.041], [9.937, 10.615, 0.991], [4.511, 1.383, 8.513], [6.808, 7.418, 11.201], [7.966, 4.971, 8.011], [9.689, 9.073, 4.172], [10.662, 2.54, 1.831], [7.755, 4.398, 1.88], [7.034, 1.275, 3.469], [0.187, 1.416, 9.916], [9.529, 1.272, 0.181], [10.167, 6.197, 3.612], [5.446, 8.096, 3.643], [5.982, 10.701, 1.204], [11.272, 11.28, 2.957], [0.301, 4.814, 5.433], [8.442, 3.719, 6.005], [5.624, 8.431, 1.29], [8.135, 11.064, 2.366], [2.293, 3.754, 3.464], [7.699, 0.641, 7.014], [1.752, 5.113, 1.614], [8.113, 5.158, 4.113], [9.64, 1.633, 5.909], [2.498, 0.671, 5.901], [0.359, 10.053, 10.305], [6.427, 5.299, 0.203], [3.999, 2.999, 6.82], [10.451, 5.491, 11.284], [3.544, 8.108, 0.268]]}}, "structure_relaxed_by_dft": {"cubic_cell_side_angstrom": 11.727, "positions_angstrom": {"H": [[11.361, 3.689, 4.73], [8.923, 10.848, 9.56], [1.383, 2.58, 3.612], [4.53, 3.298, 11.169], [0.922, 9.172, 9.122], [10.753, 11.281, 7.86], [2.065, 2.701, 1.487]], "N": [[1.898, 4.874, 4.791], [3.031, 7.328, 5.718], [11.725, 5.151, 10.039], [1.841, 6.566, 8.133], [0.924, 11.66, 10.003], [8.355, 9.947, 3.69], [4.946, 2.705, 5.452], [0.63, 8.602, 6.306], [2.408, 9.863, 4.494], [9.502, 8.361, 5.757], [4.241, 5.795, 9.601], [10.204, 7.107, 0.051], [3.696, 4.758, 6.973], [2.16, 3.918, 8.999], [2.348, 2.329, 6.509], [0.964, 11.57, 6.147], [10.115, 1.392, 10.299], [4.595, 5.262, 4.419], [2.423, 4.862, 11.686], [0.741, 8.197, 1.534], [10.053, 7.775, 2.987], [11.159, 6.244, 5.098], [0.344, 4.463, 7.144], [11.178, 10.051, 4.211], [0.276, 1.827, 8.241], [0.882, 2.496, 11.016], [10.846, 6.894, 7.848]], "Si": [[11.412, 0.632, 7.071], [1.364, 4.086, 10.526], [4.561, 3.573, 3.947], [8.118, 8.36, 6.935], [0.82, 10.006, 5.291], [3.09, 9.819, 8.295], [3.837, 0.209, 11.651], [6.051, 6.181, 4.758], [9.09, 7.834, 10.641], [5.747, 10.841, 10.764], [5.124, 2.185, 0.238], [9.794, 10.006, 10.421], [11.066, 4.754, 1.767], [9.229, 6.97, 8.492], [10.733, 8.135, 1.41], [1.509, 9.424, 0.55], [1.271, 3.102, 7.682], [5.429, 11.47, 3.289], [3.287, 5.616, 5.502], [8.149, 4.423, 10.375], [2.088, 7.961, 7.081], [6.619, 2.245, 5.709], [6.038, 2.974, 2.258], [6.735, 9.892, 4.364], [3.937, 5.738, 11.33], [5.478, 7.038, 9.202], [9.037, 2.223, 9.186], [2.055, 11.514, 1.578], [2.665, 0.05, 9.615], [7.346, 2.209, 11.094], [9.489, 1.19, 3.5], [0.961, 1.833, 0.953], [6.721, 10.315, 6.619], [3.167, 8.287, 4.217], [6.497, 6.614, 7.052], [10.966, 7.544, 6.249], [2.108, 7.333, 2.184], [4.502, 9.01, 9.906], [6.568, 0.818, 9.286], [0.282, 5.751, 8.374], [3.054, 5.321, 8.45], [3.051, 11.4, 3.759], [4.44, 11.205, 7.041], [10.223, 10.392, 0.937], [4.444, 1.382, 8.471], [6.865, 7.421, 11.156], [7.979, 5.017, 8.013], [9.733, 9.05, 4.165], [10.513, 2.482, 1.808], [7.807, 4.401, 1.889], [7.053, 1.415, 3.591], [0.071, 1.416, 9.914], [9.336, 1.27, 0.203], [10.171, 6.173, 3.632], [5.505, 8.101, 3.639], [6.328, 10.669, 1.28], [11.311, 11.313, 2.95], [0.304, 4.799, 5.45], [8.4, 3.719, 6.035], [5.735, 8.431, 1.308], [8.479, 10.951, 2.238], [2.29, 3.756, 3.488], [7.626, 0.658, 7.092], [1.764, 5.063, 1.62], [8.104, 5.156, 4.14], [9.554, 1.587, 5.911], [2.496, 0.672, 5.874], [0.386, 10.025, 10.229], [6.442, 5.358, 0.269], [3.95, 3.017, 6.816], [10.445, 5.421, 11.293], [3.636, 8.084, 0.301]]}}, "run_times": ["melt and quenches on learned NEPs in LAMMPS, and an anneal on PET-MAD-S 1.6, 6 runs (106 to 107 atoms): 5,293 to 6,937 s each on 4 vCPUs (AMD EPYC).", "r²SCAN+rVV10 relaxation in VASP, 6 runs (106 to 107 atoms): 429 to 1,728 s each on 16 vCPUs (AMD EPYC, Intel Xeon).", "r²SCAN response to a field in VASP, 4 runs (106 to 107 atoms): 1,266 to 2,495 s each on 16 vCPUs (AMD EPYC, Intel Xeon).", "r²SCAN+rVV10 force constants in VASP, 4 runs (106 to 107 atoms): 519 to 726 s each on 16 vCPUs (AMD EPYC, Intel Xeon).", "r²SCAN+rVV10 elastic constants in VASP, 6 runs (106 to 107 atoms): 1,102 to 1,652 s each on 16 vCPUs (AMD EPYC, Intel Xeon).", "HSE06 levels in VASP, 4 runs (106 to 107 atoms): 129 to 145 s each on 16 vCPUs (AMD EPYC).", "r²SCAN optical spectrum in VASP, 4 runs (106 to 107 atoms): 327 to 872 s each on 16 vCPUs (AMD EPYC, Intel Xeon)."]}